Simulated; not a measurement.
{"formula": "Ca2AuTe", "space_group": "Cmcm", "property": "Mössbauer parameters", "of": {"nucleus": "197Au"}, "method": {"name": "r²SCAN+rVV10", "program": "dft", "known_error": "Those of linear gold(I) were 11 to 38% too small, and those of square-planar gold(III) up to 1.9 mm/s off, most of all where the measured one is near zero."}, "notes": ["Spin–orbit coupling is left out, which can move the gradients at and beside Au and Te. In our tests it moved some heavy elements' by next to nothing, and Bi's in Bi₂Se₃ by over half.", "Where the asymmetry is near 1, the signs and Vzz's axis say little.", "The line was fitted to shifts from −1.47 to +2.45 mm/s, so one outside that range may be further off."], "structure": {"cell": {"a": 4.285, "b": 23.753, "c": 4.505}, "sites": [["Ca", "4c", 0, 0.0607, 0.25], ["Ca", "4c", 0, 0.3253, 0.25], ["Au", "4c", 0, 0.4633, 0.25], ["Te", "4c", 0, 0.1893, 0.25]], "relaxed_in": "r²SCAN+rVV10", "starting_structure": "a calculated one from the Alexandria database"}, "values": {"sites": {"Au": {"isomer_shift_mm_per_s": null, "quadrupole_splitting_mm_per_s": 1.45, "Vzz_1e21_V_per_m2": 12.3, "asymmetry": 0.84, "Vzz_axis": "along a"}}}, "ground_state": {"method": "r²SCAN+rVV10", "program": "dft", "energy_above_hull_meV_per_atom": 92, "magnetic_order": "none"}, "notes_on_the_results": {"notes": ["The parameters are for atoms at rest. Velocities are for the γ ray of 77.3 keV. The splitting has the sign of eQVzz, for the ground level's tabulated quadrupole moment Q of +547 mb (Stone, IAEA, INDC(NDS)-0833, 2021).", "At Au the isomer shift comes out as +5.97 mm/s.", "At Au, a coarser mesh of k-points changes the quadrupole splitting by 0.09 mm/s.", "By Löwdin's projections in the DFT code, Au's d orbitals hold 9.72 electrons, and dxy + dx²−y² − (dxz + dyz)/2 − dz² is 0.00, with z along the axis of Vzz. These counts move charge from anions to cations, so they compare only between sites with like neighbours, and to about 0.03 electron. A positive imbalance makes Vzz more positive, but uneven p orbitals, which aren't counted, often outweigh it.", "The isomer shift is against a source in Pt, from the density at the nucleus by a straight line that is fitted to the measured shifts of 12 sites. It misses those by nearly a fifth of their range, so the shift isn't given as a value."]}, "run_times": {"this_property": ["r²SCAN+rVV10 single point with electric field gradients (8 atoms, 1,760 k-points): 3.0 min on 4 vCPUs (Intel Xeon).", "r²SCAN+rVV10 single point with electric field gradients on a coarser k-mesh as a check (8 atoms, 800 k-points): 46 s on 4 vCPUs (Intel Xeon).", "r²SCAN+rVV10 single point (8 atoms, 432 k-points): 23 s on 16 vCPUs (Intel Xeon).", "Together these used 21 vCPU-minutes."]}}